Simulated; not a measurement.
{"formula": "Cs2RbNiBr6", "space_group": "P-3m1", "property": "relaxed structure and formation energy", "method": {"name": "r²SCAN+U+rVV10 (U = 2.4 eV on Ni)", "program": "dft", "known_error": "On oxides and halides with a U in our tests, it missed measured formation enthalpies by 0.03 eV per atom and volumes by 2% on average. Its competing phases and elements may have used any of our builds. Put on one zero, their energies agreed within 0.13 meV per atom in nine of ten, but about one magnetic run in fifty ended in another state."}, "notes": ["A learned potential took the relaxation's first steps, and DFT finished it. No distortion of lower symmetry was looked for, except any that an order of spins or orbitals brings, so the crystal may be unstable against one.", "The hull is built from a list of measured and predicted phases of these elements, in the same method. Most of those were relaxed by a learned potential and then loosely by DFT, which in a few left the potential's cell as it was.", "The energies of the metals with a U, and of O₂, F₂ and Cl₂, each have a shift that is fitted to measured formation enthalpies.", "The states at the Fermi level are averaged over about 0.1 eV.", "The formation energy is relative to bcc Cs, bcc Rb, Ni's fitted energy and solid Br₂.", "Our list of phases has no other structure of this formula, so none was compared.", "r²SCAN+U+rVV10 can choose the wrong magnetic order, or give one to a crystal that really has none."], "caution": "Some of these results are doubtful; see the notes after them.", "values": {"formation_energy_eV_per_atom": -1.344, "energy_above_hull_meV_per_atom": 115, "band_gap_eV": 0.0, "states_at_fermi_level_per_eV_per_atom": 0.22, "unenhanced_sommerfeld_coefficient_mJ_per_K2_per_mol_of_atoms": 0.52, "density_g_per_cm3": 3.78, "volume_Å3_per_atom": 39.02, "magnetic_order": "ferromagnetic", "kind_of_order_is_decided_in_this_method": false, "net_moment_μB_per_formula_unit": 1.0, "dimensions_of_bonding": 3, "is_polar": false, "nearest_neighbours_Å": {"Ni–Br": 2.54, "Rb–Br": 3.35, "Cs–Br": 3.61}, "neighbours": {"Cs": "9 Br (3 at 3.61 and 6 at 3.71 Å)", "Rb": "6 Br at 3.35 Å", "Ni": "6 Br at 2.54 Å [NiBr₆ octahedron]", "Br": "1 Ni at 2.54 Å, 1 Rb at 3.35 Å and 3 Cs (1 at 3.61 and 2 at 3.71 Å)"}, "lowest_mixture_of_other_formulas": [{"formula": "CsNiBr3", "space_group": "P6_3/mmc", "share_of_atoms": 0.5, "formation_energy_eV_per_atom": -1.27, "structure_is_from": "the Materials Project"}, {"formula": "CsBr3", "space_group": "Pnma", "share_of_atoms": 0.2, "formation_energy_eV_per_atom": -1.102, "structure_is_from": "the Materials Project"}, {"formula": "RbBr", "space_group": "Pm-3m", "share_of_atoms": 0.2, "formation_energy_eV_per_atom": -1.985, "structure_is_from": "the Materials Project"}, {"formula": "CsBr", "space_group": "Pm-3m", "share_of_atoms": 0.1, "formation_energy_eV_per_atom": -2.06, "structure_is_from": "the Materials Project"}], "energy_above_that_mixture_meV_per_atom": 115}, "structure": {"cell": {"a": 7.406, "c": 8.216}, "sites": [["Cs", "2d", "1/3", "2/3", 0.3324], ["Rb", "1a", 0, 0, 0], ["Ni", "1b", 0, 0, 0.5], ["Br", "6i", 0.1611, 0.8389, 0.6798]], "relaxed_in": "r²SCAN+U+rVV10 (U = 2.4 eV on Ni)", "before_relaxation": {"source": "a calculated one from the Alexandria database", "space_group": "P-3m1", "cell": {"a": 7.715, "c": 8.384}, "sites": [["Cs", "2d", "1/3", "2/3", 0.348], ["Rb", "1a", 0, 0, 0], ["Ni", "1b", 0, 0, 0.5], ["Br", "6i", 0.1531, 0.8469, 0.674]]}}, "notes_on_the_results": {"notes": ["The RbBr in the mixture lies 3 meV per atom below its usual form, which is in space group Fm-3m (COD 9009737).", "The magnetic order is undecided, since the lowest states are too close to rank with confidence.", "Occupations of the d shells' natural orbitals, out of 1 for each spin, with U = 2.4 eV on Ni: Ni, majority 1.00 × 3, 0.96 × 2 and minority 1.00 × 3, 0.24 × 2.", "The electrons with a U may settle in several states, and this is the lowest that a search found in this cell.", "It has no gap, as the valence and conduction bands overlap, by at least 0.42 eV.", "The crystal comes out as a metal with its U, which suits insulators: a U favours moments, and an order of charges or orbitals that would open a gap can be missed."]}, "run_times": {"relaxation_and_ground_state": ["The learned potential PET-OMat, first guess at the structure, which DFT may not use (10 atoms): 9 s on 4 vCPUs (AMD EPYC).", "r²SCAN+U+rVV10 single point, 7 runs (10 atoms): from 14 s (100 k-points, light settings) to 28 s (4×4×4 k-mesh, spin-polarised, light settings) on 4 vCPUs (Intel Xeon), summing to 2.5 min.", "r²SCAN+U+rVV10 single point, 8 runs (spin-polarised, light settings): from 9 s (10 atoms, 144 k-points) to 72 s (40 atoms, 48 k-points) on 16 vCPUs (Intel Xeon), summing to 3.1 min.", "r²SCAN+U+rVV10 search for the lowest filling of the orbitals, 2 runs (10 atoms, 9 k-points, spin-polarised, light settings): 29 to 32 s each on 4 vCPUs (Intel Xeon).", "r²SCAN+U+rVV10 relaxation, 3 runs (spin-polarised): from 20 s (10 atoms, 5×5×5 k-mesh, 6 steps) to 33 s (20 atoms, 144 k-points, 2 steps) on 16 vCPUs (Intel Xeon), summing to 76 s.", "r²SCAN+U+rVV10 single point with band energies, 4 runs (10 atoms, 288 k-points, spin-polarised): from 15 s (bands at 8 k-points) to 44 s (bands at 86 k-points) on 16 vCPUs (Intel Xeon), summing to 1.8 min.", "Together these used 1.9 vCPU-hours."]}}